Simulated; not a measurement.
{"formula": "MnInCrS4", "space_group": "Imma", "property": "lattice thermal conductivity", "of": {"temperature_K": 600}, "method": {"name": "the phonons' Boltzmann equation with three-phonon, four-phonon and isotope scattering but none by spins, and wave-like tunnelling between branches, on forces from r²SCAN", "program": "The DFT code, phono3py 4.13 and FourPhonon 1.3, with our own scripts for the force constants", "known_error": "In our test of r²SCAN near 300 K on 44 crystals that are bonded in three dimensions, it lay typically 13% above single crystals' measured values and 50% above polycrystals', and one in ten was off by a factor of 2. None of those was a metal or a magnet, or held hydrogen."}, "notes": ["The crystal is taken as perfectly ordered, and any mixing of its elements on one kind of site, as in a solid solution, would usually lower the conductivity, and greatly if their masses differ widely.", "The conductivity is a mean over directions, for the perfect lattice as it is at 0 K, whether or not that survives to this temperature.", "The force constants were fitted to the forces in 50 randomly displaced supercells, with Born charges found by perturbation theory with PBEsol+U, on the crystal as relaxed in that, with a U of 2.8 eV on Cr and 3.9 eV on Mn.", "The forces are those of the antiferromagnetic state that was calculated, at 0 K. Heat that the spins carry is left out, and so is their scattering of phonons. That scattering would lower the lattice's part, above all where the spins are disordered. In our test at 300 K, MnF₂, MnO and MnTe, and NiO and Fe₂O₃ with a U, came out at 0.7 to 1.4 times their measured conductivities, but Cr₂O₃ at 3.4 times.", "The strongest bonds set the cubic forces' share, which says little of a loosely held atom.", "The carriers' medians are weighted by the heat that each mode carries, and that of the free path needn't be the product of the other two. These medians follow whichever modes still carry the heat, so more scattering can raise them.", "Branches are counted from the lowest at each wavevector.", "The phonons' mesh has 630 wavevectors, and a listed mode's share of the heat is that of all its equivalent wavevectors together. The modes nearest Γ also stand for the longer waves that the mesh misses, so their shares, and those of the lowest frequencies, depend on the mesh.", "Tunnelling between branches is in the conductivity, and is left out of the shares of the heat and of the medians.", "An element's sites are numbered in the order in which the structure lists them.", "The heat capacity and the diffusivity too are the vibrations' alone.", "Wavevectors q are in the reciprocal axes of the conventional cell.", "The remaining notes are on the crystal's structure and ground state.", "r²SCAN can choose the wrong magnetic order, or give one to a crystal that really has none."], "caution": "The crystal's structure or ground state is in some doubt; see the notes after the results.", "structure": {"cell": {"a": 7.292, "b": 7.422, "c": 10.474}, "sites": [["Mn", "4e", 0, 0.25, 0.6264], ["In", "4a", 0, 0, 0], ["Cr", "4c", 0.25, 0.25, 0.25], ["S", "8h", 0, 0.0265, 0.2493], ["S", "8i", 0.2462, 0.25, 0.0189]], "relaxed_in": "r²SCAN", "starting_structure": "a calculated one from the Materials Project"}, "values": {"conductivity_W_per_m_K": 4.1, "conductivity_by_axis_W_per_m_K": {"a": 4.6, "b": 3.8, "c": 3.9}, "isotopically_pure_conductivity_W_per_m_K": 4.1, "conductivity_in_100_nm_grains_W_per_m_K": 2.4, "conductivity_by_axis_within_one_100_nm_grain_W_per_m_K": {"a": 2.7, "b": 2.3, "c": 2.2}, "frequency_below_which_heat_is_carried_in_100_nm_grains_cm-1": {"50%": 56, "90%": 192}, "percent_of_heat_by_the_lowest_three_branches_in_100_nm_grains": 64, "lattice_thermal_diffusivity_mm2_per_s": 2.0, "isochoric_heat_capacity_MJ_per_m3_K": 1.99, "heat_carriers": {"median_free_path_nm": 67, "median_speed_km_per_s": 2.8, "median_lifetime_ps": 21, "percent_of_heat_capacity_that_carries_half_the_heat": 0.38}, "frequency_below_which_heat_is_carried_cm-1": {"50%": 42, "90%": 139}, "percent_of_heat_by_frequency_cm-1": {"0 to 25": 23, "25 to 50": 37, "50 to 75": 20, "75 to 100": 5, "100 to 125": 3, "125 to 150": 2, "150 to 175": 2, "175 to 200": 2, "200 to 225": 2, "over 225": 3}, "percent_of_heat_by_branch": {"1": 23, "2": 35, "3": 20, "4": 3, "5": 3, "6": 1, "7 to 42": 14}, "modes_that_carry_the_most_heat": [{"branch": 3, "at": "q = (1/9, 0, 0)", "equivalent_wavevectors": 2, "frequency_cm-1": 28, "speed_km_per_s": 5.4, "lifetime_ps": 70, "percent_of_heat": 3.5}, {"branch": 2, "at": "q = (1/9, 0, 0)", "equivalent_wavevectors": 2, "frequency_cm-1": 16, "speed_km_per_s": 3.2, "lifetime_ps": 200, "percent_of_heat": 3.5}, {"branch": 2, "at": "q = (1/9, 1/7, 1/5)", "equivalent_wavevectors": 8, "frequency_cm-1": 32, "speed_km_per_s": 3.0, "lifetime_ps": 51, "percent_of_heat": 3.4}, {"branch": 2, "at": "q = (0, 0, 1/5)", "equivalent_wavevectors": 2, "frequency_cm-1": 20, "speed_km_per_s": 3.1, "lifetime_ps": 130, "percent_of_heat": 3.0}, {"branch": 3, "at": "q = (0, 1/7, 0)", "equivalent_wavevectors": 2, "frequency_cm-1": 36, "speed_km_per_s": 5.5, "lifetime_ps": 40, "percent_of_heat": 3.0}, {"branch": 1, "at": "q = (1/9, 1/7, 0)", "equivalent_wavevectors": 4, "frequency_cm-1": 25, "speed_km_per_s": 3.1, "lifetime_ps": 79, "percent_of_heat": 3.0}, {"branch": 3, "at": "q = (1/9, 0, 1/5)", "equivalent_wavevectors": 4, "frequency_cm-1": 45, "speed_km_per_s": 5.4, "lifetime_ps": 25, "percent_of_heat": 2.8}, {"branch": 2, "at": "q = (0, 1/7, 0)", "equivalent_wavevectors": 2, "frequency_cm-1": 20, "speed_km_per_s": 3.1, "lifetime_ps": 120, "percent_of_heat": 2.8}], "heat_capacity_weighted_anharmonic_linewidth_percent_of_frequency": 2.7, "cubic_forces_at_classical_thermal_displacements_percent_of_harmonic": 26, "four_phonon_percent_of_heat_carrying_phonons_scattering": 11, "tunnelling_percent_of_conductivity": 7}, "ground_state": {"method": "r²SCAN", "program": "dft", "energy_above_hull_meV_per_atom": 23, "magnetic_order": "antiferromagnetic"}, "notes_on_the_results": {"notes": ["The conductivity would be 12% higher without four-phonon scattering, and unchanged in the relaxation-time approximation.", "Our own correction for the longest sound waves, which phono3py's mesh samples poorly, gives 16% of the conductivity.", "The grains' walls are taken to scatter every phonon. The conductivity in grains includes 0.27 W/(m K) of tunnelling, which was calculated again with the walls' scattering added to the modes' widths. The values by axis within one grain include tunnelling.", "Tunnelling isn't calculated again for the mean values without four-phonon scattering and with one isotope of each element, but is held at 0.27 W/(m K).", "By the fitted force constants, the lowest optical mode at Γ is 68 cm⁻¹, moving the atoms mostly along a, with 83% of its kinetic energy on In and 15% on S (13% on S2); and the lowest mode of the waves that double the cell, at q = (1/2, 0, 1/2), is 50 cm⁻¹, moving the atoms mostly along b, with 69% of its kinetic energy on In and 24% on S (19% on S2). A mode can be low because its atoms are heavy, so these shares needn't show which atom is held most loosely.", "A separate calculation of its harmonic spectrum, by frozen waves, found no imaginary mode at its own wavevectors.", "The remaining notes are on the crystal's structure and ground state.", "Without a U, the gap in r²SCAN of a compound with moments on an open d shell can be several times too narrow."]}, "run_times": {"this_property": ["Drawing of randomly displaced supercells: 2 s on 4 vCPUs (Intel Xeon).", "r²SCAN single point, 54 runs (spin-polarised): from 31 s (84 atoms, 4 k-points) to 2.9 min (140 atoms, 9 k-points) on 16 vCPUs (AMD EPYC), summing to 64 min.", "PBEsol+U single point (28 atoms, 24 k-points, spin-polarised): 25 s on 4 vCPUs (AMD EPYC).", "PBEsol+U single point (28 atoms, 72 k-points, spin-polarised): 16 s on 16 vCPUs (AMD EPYC).", "PBEsol+U relaxation (28 atoms, 24 k-points, spin-polarised, 5 steps): 15 s on 16 vCPUs (AMD EPYC).", "PBEsol+U single point with band energies, 3 runs (28 atoms, 72 k-points, spin-polarised): from 26 s (bands at 17 k-points) to 44 s (bands at 44 k-points) on 16 vCPUs (AMD EPYC), summing to 1.7 min.", "PBEsol+U DFPT permittivity and Born charges with their ground state (28 atoms, 36 k-points, further k-points of its own for the field's response, spin-polarised): 3.4 min on 16 vCPUs (AMD EPYC).", "phono3py and FourPhonon, phonon Boltzmann transport with three-phonon scattering and randomly sampled four-phonon processes, after a fit of force constants to given forces (14 atoms, 630 three-phonon q-points): 3.4 min on 16 vCPUs (Intel Xeon).", "Together these used 19 vCPU-hours."]}}